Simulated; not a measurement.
{"formula": "C2H2Cs2N10", "space_group": "P2_12_12_1", "property": "spin–orbit splittings at the band edges", "method": {"name": "r²SCAN with spin–orbit coupling", "program": "dft", "known_error": "In our tests on 11 semiconductors with no atom heavier than tellurium, r²SCAN's split-off energies were typically 5% under the measured ones (in Carrier and Wei, arXiv:cond-mat/0403409), while its gaps are usually too narrow, and its spin splittings have had only one test against measurement (Sakano et al., arXiv:1205.3005)."}, "notes": ["The bands, and so the gap, were made self-consistent with spin–orbit coupling, with no atom moved.", "Coordinates of k are in the reciprocal axes of the conventional cell.", "The remaining notes are on the crystal's structure and ground state.", "The gap in r²SCAN+rVV10 is typically 20 to 30% too narrow, by our tests."], "structure": {"cell": {"a": 5.99, "b": 8.557, "c": 17.68}, "sites": [["Cs", "4a", 0.093, 0.0759, 0.4633], ["Cs", "4a", 0.1029, 0.7235, 0.6648], ["C", "4a", 0.0626, 0.5692, 0.3883], ["C", "4a", 0.2258, 0.8073, 0.1792], ["N", "4a", 0.0072, 0.5275, 0.315], ["N", "4a", 0.0169, 0.3604, 0.6635], ["N", "4a", 0.0195, 0.8673, 0.1985], ["N", "4a", 0.0519, 0.4739, 0.448], ["N", "4a", 0.0645, 0.7226, 0.8513], ["N", "4a", 0.0945, 0.1112, 0.658], ["N", "4a", 0.1058, 0.5678, 0.5069], ["N", "4a", 0.1186, 0.7157, 0.4073], ["N", "4a", 0.1456, 0.7089, 0.4829], ["N", "4a", 0.2334, 0.3469, 0.6832], ["H", "4a", 0.1136, 0.3051, 0.3222], ["H", "4a", 0.1023, 0.5766, 0.2732]], "relaxed_in": "r²SCAN+rVV10", "starting_structure": "a measured one from the Crystallography Open Database"}, "values": {"r²SCAN_gap_without_the_coupling_eV": 4.35, "r²SCAN_gap_with_the_coupling_eV": 4.35, "valence_top_at": "near k = (0.25, 0, 0)", "conduction_bottom_at": "Γ", "valence_spin_splitting_meV": 1, "conduction_spin_splitting_meV": 0, "conduction_spin_splitting_coefficient_α_eV_Å": "under 0.05"}, "ground_state": {"method": "r²SCAN+rVV10", "program": "dft", "energy_above_hull_meV_per_atom": 172, "magnetic_order": "none"}, "notes_on_the_results": {"notes": ["Without the coupling, neither edge is a threefold level that lies clear of the other bands, so no split-off energy is given.", "Spins at the valence edge: the band's two branches lie within 1 meV of each other. The edge is a valley away from the k-points at which time reversal makes them meet, so it has no linear coefficient.", "Spins at the conduction edge: the band's two branches lie within 1 meV of each other. Near Γ they have no splitting that is linear in k, or one with a coefficient under 0.05 eV Å. The fit gives about 0.005, which is too small to be resolved here."]}, "run_times": {"this_property": ["r²SCAN single point, 2 runs (64 atoms): 11 s (12 k-points) and 28 s (60 k-points) on 16 vCPUs (AMD EPYC).", "r²SCAN single point with band energies, 3 runs (64 atoms, 12 k-points): from 17 s (bands at 6 k-points) to 26 s (bands at 23 k-points) on 16 vCPUs (AMD EPYC), summing to 64 s.", "r²SCAN+SOC single point with band energies (64 atoms, 12 k-points, with a search for the band edges over many further k-points): 5.3 min on 16 vCPUs (AMD EPYC).", "Together these used 1.9 vCPU-hours."]}}